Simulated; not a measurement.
{"formula": "SrRh(BO3)2", "space_group": "R-3", "property": "magnetic ordering temperature, exchange couplings and magnons", "method": {"name": "r²SCAN linear response, with a classical Monte Carlo", "program": "The DFT code and UppASD 6.0.2"}, "notes": ["These values belong to the calculated collinear order, which may well not be the real one, and another order would have others.", "The spins are turned slightly, with all the electrons free to relax, and the energy is mapped on E = −Σ J e·e over pairs of unit vectors, so a positive J favours parallel spins.", "The Curie–Weiss temperature is much rougher than an ordering temperature, and can have the wrong sign where couplings compete.", "A coupling's neighbours are the number of such pairs that an atom of its first site has, on average.", "The remaining notes are on the crystal's structure and ground state.", "Without a U, r²SCAN can turn an insulating oxide or halide with moments into a metal.", "r²SCAN can give a metal moments that are too large, or that the real one lacks, and can choose the wrong order."], "caution": "Some of these results are doubtful; see the notes after them.", "structure": {"cell": {"a": 4.868, "c": 16.628}, "sites": [["Sr", "3a", 0, 0, 0], ["Rh", "3b", 0, 0, 0.5], ["B", "6c", 0, 0, 0.2306], ["O", "18f", 0.0326, 0.4074, 0.902]], "relaxed_in": "r²SCAN", "starting_structure": "a calculated one from the Alexandria database"}, "values": {"curie_temperature_K": 75, "mean_field_temperature_K": 111, "curie_weiss_temperature_K": 111, "model_keeps_the_order": true, "magnon_bandwidth_meV": 86, "spin_wave_stiffness_meV_Å2": 172, "exchange_stiffness_pJ_per_m": 0.61, "mean_spins_with_what_they_induce_μB": {"Rh": 1.0}, "chief_couplings": [{"pair": "Rh–Rh", "distance_Å": 4.87, "neighbours": 6, "J_meV": 4.52}, {"pair": "Rh–Rh", "distance_Å": 6.21, "neighbours": 6, "J_meV": 0.6}, {"pair": "Rh–Rh", "distance_Å": 9.27, "neighbours": 6, "J_meV": -0.17}, {"pair": "Rh–Rh", "distance_Å": 9.27, "neighbours": 6, "J_meV": -0.01}]}, "ground_state": {"method": "r²SCAN", "program": "dft", "energy_above_hull_meV_per_atom": 88, "magnetic_order": "ferromagnetic", "kind_of_order_is_decided_in_this_method": false}, "notes_on_the_results": {"notes": ["An oxide or a halide without a gap is often a false metal, whose couplings can be far from the real crystal's.", "In this calculation it is a metal.", "All of one atom's couplings add up to: Rh +28.7 meV. The model fades them out between 12 and 24 Å, and each sum is of the faded ones, though the chief couplings are given whole.", "In the model this order is stable against every small turn, so no spiral, canting or other order lies lower.", "Moments this small change their size as they turn, which the model leaves out, so the temperatures may be wrong by a factor of two or more.", "The magnons are from linear spin-wave theory without anisotropy. Their stiffness is the geometric mean of three principal values that run from 71 to 270 meV Å². The higher magnons would be broadened by the electrons' spin flips. The model holds these small moments at a fixed size, so its magnons may be far off.", "The response is on a k-mesh of 800 points, with a smearing of 0.1 eV.", "A metal's distant couplings converge slowly. In our test on 142 metals of up to 16 atoms, by the force theorem, a k-mesh 1.5 times as fine, with the couplings faded out by 36 Å, changed the mean-field temperature by a median 1%. It changed those stiffnesses and magnon speeds that we would give as values by a median 3%, and one in ten by over 14%, and it reversed the order's stability against small turns in 9 of the metals.", "The remaining notes are on the crystal's structure and ground state.", "The magnetic order is undecided, since the lowest states are too close to rank with confidence.", "The Rh ions lie on a symmetry axis and, by a rough count from the net moment, may have their d level partly filled. Uniform strains that split it led to no clearly lower state, but no run started from a Jahn–Teller distortion that alternates from ion to ion. So r²SCAN could have missed a gap that needs such a distortion, or an order of the orbitals or charges.", "The ground state leaves out spin–orbit coupling, which is strong on Rh, and can change or remove the moments, and with them the order and any gap."]}, "run_times": {"this_property": ["r²SCAN single point with exchange couplings (10 atoms, 800 k-points, spin-polarised): 6.6 min on 4 vCPUs (Intel Xeon).", "UppASD, classical Heisenberg Monte Carlo temperature scan with the model's ground state and spin waves (1 spin and 250 couplings per cell, supercells of some thousands of spins): 2.5 min on 2 vCPUs (AMD EPYC).", "Together these used 31 vCPU-minutes."]}}